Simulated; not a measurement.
{"formula": "MgZr3Pd12", "space_group": "P4/mmm", "property": "electric field gradients and quadrupole couplings", "method": {"name": "r²SCAN", "program": "our DFT code", "known_error": "In our tests on 74 crystals, 83 quadrupole couplings of various elements lay typically 10% from the measured ones, and within 25% four times in five, though small ones can be far off."}, "notes": ["The gradients are for atoms at rest. Vzz is the tensor's principal value of largest size. A coupling is the size of eQVzz/h, for the isotope's tabulated quadrupole moment Q (Stone, IAEA, INDC(NDS)-0833, 2021). A site's number counts its element's sites in the structure's order."], "caution": "Some of these results are doubtful; see the notes after them.", "structure": {"cell": {"a": 3.99, "c": 15.9}, "sites": [["Mg", "1a", 0, 0, 0], ["Zr", "1b", 0, 0, 0.5], ["Zr", "2g", 0, 0, 0.2433], ["Pd", "1c", 0.5, 0.5, 0], ["Pd", "1d", 0.5, 0.5, 0.5], ["Pd", "2h", 0.5, 0.5, 0.2505], ["Pd", "4i", 0, 0.5, 0.125], ["Pd", "4i", 0, 0.5, 0.3752]], "relaxed_in": "r²SCAN", "starting_structure": "a calculated one from the Alexandria database"}, "values": {"sites": {"Mg": {"Vzz_1e21_V_per_m2": 0.19, "asymmetry": 0.0, "Vzz_axis": "along c", "isotope": "25Mg", "quadrupole_coupling_size_MHz": 0.93, "highest_NQR_line_MHz": 0.279}, "Zr1": {"Vzz_1e21_V_per_m2": -0.23, "asymmetry": 0.0, "isotope": "91Zr", "quadrupole_coupling_size_MHz": 0.994, "highest_NQR_line_MHz": 0.298}, "Zr2": {"Vzz_1e21_V_per_m2": -0.04}, "Pd1": {"Vzz_1e21_V_per_m2": -5.61, "asymmetry": 0.0, "isotope": "105Pd", "quadrupole_coupling_size_MHz": 89.4, "highest_NQR_line_MHz": 26.8}, "Pd2": {"Vzz_1e21_V_per_m2": -9.02, "asymmetry": 0.0, "isotope": "105Pd", "quadrupole_coupling_size_MHz": 144, "highest_NQR_line_MHz": 43.2}, "Pd3": {"Vzz_1e21_V_per_m2": -10.4, "asymmetry": 0.0, "isotope": "105Pd", "quadrupole_coupling_size_MHz": 166, "highest_NQR_line_MHz": 49.8}, "Pd4": {"Vzz_1e21_V_per_m2": -8.94, "asymmetry": 0.25, "isotope": "105Pd", "quadrupole_coupling_size_MHz": 143, "highest_NQR_line_MHz": 42.3}, "Pd5": {"Vzz_1e21_V_per_m2": -8.83, "asymmetry": 0.0, "isotope": "105Pd", "quadrupole_coupling_size_MHz": 141, "highest_NQR_line_MHz": 42.3}}}, "ground_state": {"method": "r²SCAN", "program": "our DFT code", "energy_above_hull_meV_per_atom": 0, "magnetic_order": "none"}, "notes_on_the_results": {"notes": ["At Mg, a coarser mesh of k-points changes the gradient by 6%.", "The gradient at Pd1, Pd2, Pd3, Pd4 and Pd5 is what is left of large parts that cancel. In our repeats of gradients over 0.3 × 10²¹ V/m² that passed our other checks, our DFT code's and VASP's sizes differed by over a quarter at 3 of 36 sites of Pd and 12 of 55 of Pt.", "At Zr1, Zr2, Pd1, Pd2, Pd3, Pd4 and Pd5, a coarser mesh of k-points may change the gradient by up to a quarter, or by 0.04 × 10²¹ V/m² where it is small.", "At Zr2 the asymmetry comes out as 0.00, and 91Zr's coupling and highest NQR line as 0.163 and 0.049 MHz. Only Vzz is given as a value, and it shows only that the gradient is near zero, since in a metal so small a one may be mostly the k-mesh's noise."]}, "run_times": {"this_property": ["Our DFT code, r²SCAN single point with electric field gradients (16 atoms, 726 k-points): 15 s on 16 vCPUs (AMD EPYC).", "Our DFT code, r²SCAN single point with electric field gradients (16 atoms, 392 k-points): 53 s on 4 vCPUs (Intel Xeon).", "Together these used 7.5 vCPU-minutes."]}}